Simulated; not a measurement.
{"material": "Ca(111) on SiO₂(001) (α-cristobalite structure)", "family": "metal films on ceramics with which they would react", "design": {"metal": "Ca(111)", "substrate": "cristobalite-SiO2(001)"}, "interface": "Ca(111) on SiO₂(001) (α-cristobalite structure)", "metal_structure": "fcc", "model": "A clean film on a clean face, at 0 K. It is strained to a common cell with at least six of its atoms to a layer, and never to a smaller one or a multiple of that, even where the two lattices match, so it usually meets the face at many different sites. The work of adhesion is the work to part them, or twice the metal's surface energy if that is less. The contact angle follows from it by the Young–Dupré equation.", "method": "r²SCAN+rVV10 with PAW at 450 eV, in the DFT code. The learned potential PET-MAD searched for the face's reconstruction and the film's placing, and DFT relaxed the lowest that it found, with the ceramic's lower half held and the film's outer layers rigid. There is no dipole correction. The ceramic's surface energy is that of the lowest reconstruction that PET-MAD found in short searches of the face's smallest cell and of larger ones, by r²SCAN+rVV10, with its own PAW datasets and a smooth cutoff centred on 540 eV. It was relaxed on the slab's top, and the underside's share was taken off, so that the value is for a slab with it on both faces. A longer search might lower it. Each material's crystal, the ceramic's surface energy, the metal's and an insulator's band edges were calculated once beforehand, and aren't among this design's timed runs. The crystals and edges are from the DFT code, and a surface energy whose method isn't given above is from the DFT code.", "check_against_measurements": {"summary": "This method failed its check. On 45 pairs that would react, changes in the work of adhesion were 1.3 J/m² from those of liquid drops, mostly read at second hand, where 0.45 was allowed and predicting none gives 0.94. Under half of the large changes had the right sign. The drops' works were divided by 0.78, for temperature. A real drop lies on the products of its reaction, while this film lies on the unreacted crystal. The angle was not scored, and the height and any barrier are unchecked.", "properties": {}}, "caution": "Some of these results are doubtful; see the notes after them.", "work_of_adhesion_J_per_m2": null, "work_to_part_J_per_m2": null, "work_to_part_before_sides_relax_J_per_m2": null, "work_to_part_by_PET_MAD_J_per_m2": null, "given_back_as_sides_relax_J_per_m2": null, "contact_angle_degrees": null, "metal_surface_energy_J_per_m2": 0.56, "ceramic_surface_energy_mean_of_both_faces_J_per_m2": 0.92, "first_layer_above_highest_ceramic_atom_angstrom": 0.4, "first_layer_to_nearest_ceramic_atom": {"Ca–O": {"least_angstrom": 2.16, "mean_angstrom": 2.28, "film_atoms": 9, "film_atoms_near_the_least": 9, "near_means_within_angstrom": 0.35}, "Ca–Si": {"least_angstrom": 2.9, "mean_angstrom": 3.03, "film_atoms": 9, "film_atoms_near_the_least": 9, "near_means_within_angstrom": 0.35}}, "in_the_top_angstrom_of_a_cell_of_the_bare_face": "2 O and 1 Si, for the reconstruction under the film", "area_angstrom2": 119.9, "film_principal_strains": [0.0192, -0.0193], "angle_as_laid_between_film_shortest_in_plane_bond_and_face_shortest_repeat_degrees": 15.9, "k_mesh": [4, 2, 1], "electron_barrier_with_HSE06_edges_eV": 1.71, "ceramic_HSE06_gap_on_its_mesh_eV": 7.63, "barrier_range_over_the_middle_atoms_eV": 0.86, "barrier_definition": "The bulk's HSE06 conduction edge, lined up on the electrostatic potential at the slab's middle atoms, less the slab's r²SCAN+rVV10 Fermi level. The range is the span of those atoms' line-ups. That span is between single sites of a thin, relaxed slab, and isn't the mean's error. In 173 test designs the innermost atoms alone moved the mean by at most about 0.25 eV.", "bulk_HSE06_and_r2SCAN_edges_seconds_on_16_CPUs": 22, "crystals": ["SiO₂ is indexed in P41212, with a = 4.897 Å, c = 6.746 Å, as DFT relaxed it. It started from the Crystallography Open Database's entry 9009686, which PET-MAD relaxed first."], "structure_relaxed_by_PET_MAD": {"cell_angstrom": [[4.897, 4.897, 0.0], [-9.794, 14.691, 0.0], [0.0, 0.0, 35.124]], "elements": ["O", "O", "O", "O", "O", "Si", "Si", "Si", "Si", "Si", "O", "O", "O", "O", "O", "O", "O", "O", "O", "O", "Si", "Si", "Si", "Si", "Si", "O", "O", "O", "O", "O", "O", "O", "O", "O", "O", "Si", "Si", "Si", "Si", "Si", "O", "O", "O", "O", "O", "O", "O", "O", "O", "O", "Si", "Si", "Si", "Si", "Si", "O", "O", "O", "O", "O", "O", "O", "O", "O", "O", "Si", "Si", "Si", "Si", "Si", "O", "O", "O", "O", "O", "O", "O", "O", "O", "O", "Si", "Si", "Si", "Si", "Si", "O", "O", "O", "O", "O", "O", "O", "O", "O", "O", "Si", "Si", "Si", "Si", "Si", "O", "O", "O", "O", "O", "O", "O", "O", "O", "O", "Si", "Si", "Si", "Si", "Si", "O", "O", "O", "O", "O", "Ca", "Ca", "Ca", "Ca", "Ca", "Ca", "Ca", "Ca", "Ca", "Ca", "Ca", "Ca", "Ca", "Ca", "Ca", "Ca", "Ca", "Ca", "Ca", "Ca", "Ca", "Ca", "Ca", "Ca", "Ca", "Ca", "Ca", "Ca", "Ca", "Ca", "Ca", "Ca", "Ca", "Ca", "Ca", "Ca"], "positions_angstrom": [[-3.75, 11.396, 5.5], [-3.75, 16.293, 5.5], [1.147, 1.602, 5.5], [1.147, 6.499, 5.5], [-3.75, 6.499, 5.5], [-3.356, 12.68, 6.191], [-8.253, 12.68, 6.191], [1.541, 2.886, 6.191], [1.541, 7.783, 6.191], [-3.356, 7.783, 6.191], [-1.885, 13.304, 6.319], [-6.782, 13.304, 6.319], [3.012, 3.51, 6.319], [-1.885, 3.51, 6.319], [-1.885, 8.407, 6.319], [-4.295, 13.57, 7.143], [-4.295, 18.467, 7.143], [0.602, 3.776, 7.143], [0.602, 8.673, 7.143], [-4.295, 8.673, 7.143], [-5.844, 8.866, 7.555], [-5.844, 13.763, 7.555], [3.949, 3.969, 7.555], [-0.948, 3.969, 7.555], [-0.948, 8.866, 7.555], [-1.179, 10.399, 7.981], [-6.076, 10.399, 7.981], [-6.076, 15.296, 7.981], [3.718, 5.502, 7.981], [-1.179, 5.502, 7.981], [-1.294, 12.852, 8.854], [-6.191, 12.852, 8.854], [-6.191, 17.749, 8.854], [-1.294, 3.058, 8.854], [-1.294, 7.955, 8.854], [-1.528, 11.31, 9.265], [-6.425, 11.31, 9.265], [-6.425, 16.206, 9.265], [3.369, 6.412, 9.265], [-1.528, 6.412, 9.265], [-3.078, 11.106, 9.672], [-3.078, 16.003, 9.672], [-7.975, 16.003, 9.672], [1.819, 6.21, 9.672], [-3.078, 6.21, 9.672], [-0.628, 10.931, 10.552], [-5.525, 10.931, 10.552], [-5.525, 15.828, 10.552], [-0.628, 1.137, 10.552], [-0.628, 6.034, 10.552], [-3.978, 10.715, 10.955], [-3.978, 15.612, 10.955], [0.919, 0.921, 10.955], [0.919, 5.818, 10.955], [0.919, 10.715, 10.955], [-3.75, 14.066, 11.356], [-8.647, 14.066, 11.356], [1.147, 4.272, 11.356], [1.147, 9.169, 11.356], [-3.75, 9.169, 11.356], [-3.65, 11.596, 12.26], [-3.569, 16.528, 12.246], [1.308, 1.805, 12.26], [1.336, 6.72, 12.235], [-3.629, 6.723, 12.256], [-3.447, 13.135, 12.652], [-8.314, 13.183, 12.669], [1.536, 3.366, 12.595], [1.541, 8.267, 12.644], [-3.398, 8.269, 12.652], [-1.911, 13.317, 13.1], [-6.835, 13.541, 13.248], [3.102, 3.706, 12.823], [-1.83, 3.624, 13.143], [-1.88, 8.434, 13.18], [-4.368, 13.394, 13.979], [-4.369, 18.382, 13.959], [0.678, 3.772, 13.898], [0.617, 8.584, 13.932], [-4.34, 8.704, 13.901], [-5.873, 8.797, 14.342], [-5.856, 13.664, 14.513], [-5.928, 18.704, 14.189], [-0.846, 3.974, 14.371], [-0.9, 8.775, 14.412], [-1.092, 10.321, 14.839], [-6.287, 10.287, 14.826], [-5.78, 15.111, 15.272], [3.694, 5.516, 14.726], [-1.063, 5.479, 14.903], [-1.202, 12.792, 15.664], [-6.41, 12.654, 15.734], [-6.614, 17.707, 15.267], [-1.068, 3.043, 15.679], [-1.17, 7.897, 15.752], [-1.489, 11.258, 16.066], [-6.572, 11.047, 16.194], [-6.317, 16.393, 16.104], [3.445, 6.428, 16.035], [-1.387, 6.359, 16.207], [-3.037, 11.067, 16.457], [-3.106, 15.711, 16.909], [-7.654, 15.784, 16.792], [1.919, 6.336, 16.516], [-2.918, 6.138, 16.698], [-0.584, 10.978, 17.41], [-5.432, 10.808, 17.361], [-5.32, 16.958, 17.279], [-0.448, 1.016, 17.245], [-0.464, 6.009, 17.537], [-4.012, 11.818, 17.573], [-4.117, 16.182, 18.242], [-8.773, 16.196, 18.008], [1.17, 6.371, 18.013], [0.947, 11.618, 17.862], [-5.121, 14.949, 18.853], [-8.504, 14.817, 18.935], [1.831, 5.052, 18.766], [1.192, 10.608, 19.194], [-3.444, 11.2, 19.064], [-1.632, 6.752, 19.664], [1.617, 8.6, 20.01], [0.676, 3.768, 20.058], [-4.781, 9.42, 19.245], [-1.278, 10.715, 19.651], [-6.808, 13.69, 17.766], [-3.813, 13.401, 19.939], [-5.829, 18.882, 18.718], [-6.877, 15.509, 20.388], [-0.486, 8.454, 23.203], [-1.468, 4.687, 23.26], [2.337, 5.809, 23.079], [-3.172, 11.142, 23.197], [-4.27, 7.347, 23.088], [-5.83, 13.845, 23.438], [-2.052, 14.934, 23.118], [-8.557, 16.687, 23.435], [-4.782, 17.757, 22.974], [1.148, 10.022, 26.421], [0.06, 6.214, 26.421], [-1.028, 2.405, 26.421], [-1.572, 12.743, 26.421], [-2.661, 8.934, 26.421], [-4.293, 15.463, 26.421], [-5.381, 11.654, 26.421], [-7.013, 18.184, 26.421], [-8.102, 14.375, 26.421], [-2.116, 6.758, 29.624], [1.692, 7.846, 29.624], [0.604, 4.037, 29.624], [-4.837, 9.478, 29.624], [-1.028, 10.566, 29.624], [-7.558, 12.199, 29.624], [-3.749, 13.287, 29.624], [-5.381, 19.816, 29.624], [-6.469, 16.007, 29.624]]}, "structure_relaxed_by_DFT": {"cell_angstrom": [[4.897, 4.897, 0.0], [-9.794, 14.691, 0.0], [0.0, 0.0, 35.124]], "elements": ["O", "O", "O", "O", "O", "Si", "Si", "Si", "Si", "Si", "O", "O", "O", "O", "O", "O", "O", "O", "O", "O", "Si", "Si", "Si", "Si", "Si", "O", "O", "O", "O", "O", "O", "O", "O", "O", "O", "Si", "Si", "Si", "Si", "Si", "O", "O", "O", "O", "O", "O", "O", "O", "O", "O", "Si", "Si", "Si", "Si", "Si", "O", "O", "O", "O", "O", "O", "O", "O", "O", "O", "Si", "Si", "Si", "Si", "Si", "O", "O", "O", "O", "O", "O", "O", "O", "O", "O", "Si", "Si", "Si", "Si", "Si", "O", "O", "O", "O", "O", "O", "O", "O", "O", "O", "Si", "Si", "Si", "Si", "Si", "O", "O", "O", "O", "O", "O", "O", "O", "O", "O", "Si", "Si", "Si", "Si", "Si", "O", "O", "O", "O", "O", "Ca", "Ca", "Ca", "Ca", "Ca", "Ca", "Ca", "Ca", "Ca", "Ca", "Ca", "Ca", "Ca", "Ca", "Ca", "Ca", "Ca", "Ca", "Ca", "Ca", "Ca", "Ca", "Ca", "Ca", "Ca", "Ca", "Ca", "Ca", "Ca", "Ca", "Ca", "Ca", "Ca", "Ca", "Ca", "Ca"], "positions_angstrom": [[-3.75, 11.396, 5.5], [-3.75, 16.293, 5.5], [1.147, 1.602, 5.5], [1.147, 6.499, 5.5], [-3.75, 6.499, 5.5], [-3.356, 12.68, 6.191], [-8.253, 12.68, 6.191], [1.541, 2.886, 6.191], [1.541, 7.783, 6.191], [-3.356, 7.783, 6.191], [-1.885, 13.304, 6.319], [-6.782, 13.304, 6.319], [3.012, 3.51, 6.319], [-1.885, 3.51, 6.319], [-1.885, 8.407, 6.319], [-4.295, 13.57, 7.143], [-4.295, 18.467, 7.143], [0.602, 3.776, 7.143], [0.602, 8.673, 7.143], [-4.295, 8.673, 7.143], [-5.844, 8.866, 7.555], [-5.844, 13.763, 7.555], [3.949, 3.969, 7.555], [-0.948, 3.969, 7.555], [-0.948, 8.866, 7.555], [-1.179, 10.399, 7.981], [-6.076, 10.399, 7.981], [-6.076, 15.296, 7.981], [3.718, 5.502, 7.981], [-1.179, 5.502, 7.981], [-1.294, 12.852, 8.854], [-6.191, 12.852, 8.854], [-6.191, 17.749, 8.854], [-1.294, 3.058, 8.854], [-1.294, 7.955, 8.854], [-1.528, 11.31, 9.265], [-6.425, 11.31, 9.265], [-6.425, 16.206, 9.265], [3.369, 6.412, 9.265], [-1.528, 6.412, 9.265], [-3.078, 11.106, 9.672], [-3.078, 16.003, 9.672], [-7.975, 16.003, 9.672], [1.819, 6.21, 9.672], [-3.078, 6.21, 9.672], [-0.628, 10.931, 10.552], [-5.525, 10.931, 10.552], [-5.525, 15.828, 10.552], [-0.628, 1.137, 10.552], [-0.628, 6.034, 10.552], [-3.978, 10.715, 10.955], [-3.978, 15.612, 10.955], [0.919, 0.921, 10.955], [0.919, 5.818, 10.955], [0.919, 10.715, 10.955], [-3.75, 14.066, 11.356], [-8.647, 14.066, 11.356], [1.147, 4.272, 11.356], [1.147, 9.169, 11.356], [-3.75, 9.169, 11.356], [-3.619, 11.603, 12.236], [-3.556, 16.53, 12.226], [1.307, 1.814, 12.245], [1.343, 6.731, 12.217], [-3.617, 6.73, 12.237], [-3.428, 13.14, 12.66], [-8.304, 13.181, 12.677], [1.54, 3.372, 12.608], [1.556, 8.274, 12.655], [-3.381, 8.271, 12.658], [-1.885, 13.355, 13.057], [-6.816, 13.538, 13.206], [3.111, 3.697, 12.791], [-1.812, 3.635, 13.119], [-1.852, 8.444, 13.134], [-4.361, 13.381, 13.962], [-4.374, 18.358, 13.944], [0.676, 3.792, 13.893], [0.626, 8.61, 13.92], [-4.324, 8.697, 13.896], [-5.865, 8.829, 14.33], [-5.851, 13.69, 14.498], [-5.938, 18.688, 14.183], [-0.852, 3.983, 14.387], [-0.898, 8.809, 14.396], [-1.107, 10.362, 14.775], [-6.225, 10.342, 14.769], [-5.762, 15.178, 15.126], [3.7, 5.514, 14.672], [-1.079, 5.49, 14.894], [-1.264, 12.816, 15.616], [-6.436, 12.704, 15.698], [-6.668, 17.692, 15.219], [-1.094, 3.022, 15.655], [-1.185, 7.927, 15.712], [-1.533, 11.274, 16.03], [-6.595, 11.082, 16.144], [-6.346, 16.372, 16.065], [3.428, 6.392, 16.013], [-1.424, 6.392, 16.196], [-3.089, 11.062, 16.364], [-3.16, 15.695, 16.752], [-7.663, 15.682, 16.7], [1.888, 6.288, 16.438], [-2.977, 6.206, 16.606], [-0.626, 10.993, 17.357], [-5.492, 10.866, 17.337], [-5.359, 16.963, 17.221], [-0.462, 0.97, 17.202], [-0.508, 6.062, 17.519], [-4.024, 11.857, 17.506], [-4.115, 16.191, 18.144], [-8.757, 16.16, 17.943], [1.171, 6.388, 17.969], [0.905, 11.663, 17.817], [-5.104, 14.968, 18.775], [-8.488, 14.806, 18.893], [1.794, 5.044, 18.697], [1.182, 10.631, 19.107], [-3.439, 11.231, 18.964], [-1.706, 6.77, 19.728], [1.601, 8.605, 19.941], [0.627, 3.746, 19.972], [-4.817, 9.496, 19.292], [-1.294, 10.706, 19.645], [-6.82, 13.59, 17.879], [-3.829, 13.401, 19.95], [-5.853, 18.915, 18.813], [-6.837, 15.54, 20.369], [-0.467, 8.45, 23.127], [-1.452, 4.685, 23.182], [2.389, 5.804, 22.907], [-3.11, 11.15, 23.14], [-4.246, 7.36, 22.93], [-5.78, 13.831, 23.371], [-1.977, 14.983, 22.961], [-8.535, 16.685, 23.364], [-4.731, 17.731, 22.912], [1.172, 10.024, 26.322], [0.083, 6.215, 26.322], [-1.005, 2.406, 26.322], [-1.549, 12.744, 26.322], [-2.637, 8.935, 26.322], [-4.269, 15.465, 26.322], [-5.358, 11.656, 26.322], [-6.99, 18.185, 26.322], [-8.078, 14.376, 26.322], [-2.093, 6.759, 29.526], [1.716, 7.847, 29.526], [0.628, 4.038, 29.526], [-4.814, 9.48, 29.526], [-1.005, 10.568, 29.526], [-7.534, 12.2, 29.526], [-3.725, 13.288, 29.526], [-5.358, 19.818, 29.526], [-6.446, 16.009, 29.526]]}, "notes_on_the_results": {"warnings": ["The first layer's atoms have moved sideways against one another by 0.7 Å in rms, so that layer has turned or rearranged under the rest of the film, and the results are for that structure.", "The first layer has been pulled out of shape. For 1 of its 9 Ca, the nearest atom of the film's other layers is 5.59 Å away, against 3.91 Å as it was laid. Parting the film just behind that layer wasn't calculated.", "The film wasn't laid on the reconstruction whose surface energy is given, but on a costlier one. On the lower one its height, its structure and any barrier could differ a good deal.", "In every placing that PET-MAD tried, some atom left its layer, so this interface is not abrupt.", "By PET-MAD's energies of known phases, these two would react, by 0.84 eV an atom. This is their contact before any new phase has grown."], "why_null": "Values of work_of_adhesion_J_per_m2, work_to_part_J_per_m2, work_to_part_before_sides_relax_J_per_m2, work_to_part_by_PET_MAD_J_per_m2, given_back_as_sides_relax_J_per_m2 and contact_angle_degrees that aren't known to be sound are left out."}, "run_times": ["search of a film's placings with PET-MAD (156 atoms): 249 s on 16 vCPUs (AMD EPYC).", "r²SCAN+rVV10 relaxation of a slab, 7 runs (36 to 156 atoms): 40 to 3,214 s each on 16 vCPUs (AMD EPYC, Intel Xeon).", "r²SCAN+rVV10 levels of a slab (156 atoms): 159 s on 16 vCPUs (Intel Xeon)."]}